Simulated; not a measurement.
{"formula": "Co2B", "space_group": "I4/mcm", "property": "lattice thermal conductivity", "of": {"temperature_K": 300}, "method": {"name": "the phonons' Boltzmann equation with three-phonon, four-phonon and isotope scattering but none by electrons or spins, and wave-like tunnelling between branches, on forces from r²SCAN", "program": "The DFT code, phono3py 4.13 and FourPhonon 1.3, with our own scripts for the force constants", "known_error": "In our test on six metals, against the lattice's part in published calculations that have the electrons' scattering, three came within 15% and three were about 2 to 4 times too high, and four carbides and nitrides that we checked for their high values were 4 to 9 times too high."}, "notes": ["The conductivity is a mean over directions, for the perfect lattice as it is at 0 K, whether or not that survives to this temperature.", "The force constants were fitted to the forces in 108 randomly displaced supercells, without the long-range forces of Born charges, which need a gap.", "The forces are those of its ferromagnetic order at 0 K. Heat that the spins carry is left out, and so is their scattering of phonons.", "In r²SCAN the crystal has no gap, or one of under 0.1 eV. Heat that electrons carry, which is most of a good metal's, is left out, and so is their scattering of phonons. In our test, InAs, InSb and black phosphorus, whose calculated gaps are under 0.1 eV, came within 13% of their measured conductivities. Cu, TiC and θ-TaN came within 15% of the lattice's part in published calculations that have that scattering, but W was 4 times as high. Al was about 2 to 3.5 times as high as published even without it.", "The strongest bonds set the cubic forces' share, which says little of a loosely held atom.", "The carriers' medians are weighted by the heat that each mode carries, and that of the free path needn't be the product of the other two. These medians follow whichever modes still carry the heat, so more scattering can raise them.", "Branches are counted from the lowest at each wavevector.", "The phonons' mesh has 1,782 wavevectors, and a listed mode's share of the heat is that of all its equivalent wavevectors together. The modes nearest Γ also stand for the longer waves that the mesh misses, so their shares, and those of the lowest frequencies, depend on the mesh.", "Tunnelling between branches is in the conductivity, and is left out of the shares of the heat and of the medians. Tunnelling isn't calculated again for any figure in grains, with one isotope or without four-phonon scattering.", "The grains' walls are taken to scatter every phonon.", "The heat capacity and the diffusivity too are the vibrations' alone.", "The supercells' electrons are smeared by 0.2 eV, which weakens any anomaly that comes from the Fermi surface.", "Wavevectors q are in the reciprocal axes of the conventional cell.", "The remaining notes are on the crystal's structure and ground state.", "r²SCAN puts the magnetic metals Cr, Fe and Co too low in energy beside many of their compounds, so one that has been made can seem unstable, most of all where that element is among its competing phases.", "r²SCAN can give a metal moments that are too large, or that the real one lacks, and can choose the wrong order."], "values": {"conductivity_W_per_m_K": 16, "conductivity_by_axis_W_per_m_K": {"a": 16, "b": 16, "c": 16}, "isotopically_pure_conductivity_W_per_m_K": 16, "conductivity_in_100_nm_grains_W_per_m_K": 10, "lattice_thermal_diffusivity_mm2_per_s": 4.1, "isochoric_heat_capacity_MJ_per_m3_K": 3.93, "heat_carriers": {"median_free_path_nm": 36, "median_speed_km_per_s": 3.7, "median_lifetime_ps": 8.8, "percent_of_heat_capacity_that_carries_half_the_heat": 1.1}, "frequency_below_which_heat_is_carried_cm-1": {"50%": 109, "90%": 233}, "percent_of_heat_by_frequency_cm-1": {"0 to 50": 20, "50 to 100": 26, "100 to 150": 14, "150 to 200": 19, "200 to 250": 12, "250 to 300": 6, "over 300": 1}, "percent_of_heat_by_branch": {"1": 24, "2": 21, "3": 22, "4": 12, "5": 3, "6": 5, "7 to 18": 13}, "modes_that_carry_the_most_heat": [{"branch": 3, "at": "q = (1/9, 0, 0)", "equivalent_wavevectors": 4, "frequency_cm-1": 56, "speed_km_per_s": 7.3, "lifetime_ps": 41, "percent_of_heat": 4.6}, {"branch": 1, "at": "q = (1/9, 0, 0)", "equivalent_wavevectors": 4, "frequency_cm-1": 29, "speed_km_per_s": 3.9, "lifetime_ps": 120, "percent_of_heat": 3.8}, {"branch": 3, "at": "q = (0, 0, 1/11)", "equivalent_wavevectors": 2, "frequency_cm-1": 46, "speed_km_per_s": 6.5, "lifetime_ps": 84, "percent_of_heat": 3.5}, {"branch": 3, "at": "q = (1/9, 0, 1/11)", "equivalent_wavevectors": 8, "frequency_cm-1": 74, "speed_km_per_s": 7.0, "lifetime_ps": 18, "percent_of_heat": 3.1}, {"branch": 2, "at": "q = (1/9, 0, 1/11)", "equivalent_wavevectors": 8, "frequency_cm-1": 42, "speed_km_per_s": 4.0, "lifetime_ps": 40, "percent_of_heat": 2.3}, {"branch": 1, "at": "q = (1/9, 1/9, 0)", "equivalent_wavevectors": 4, "frequency_cm-1": 41, "speed_km_per_s": 3.8, "lifetime_ps": 78, "percent_of_heat": 2.0}, {"branch": 2, "at": "q = (1/9, 0, 0)", "equivalent_wavevectors": 4, "frequency_cm-1": 33, "speed_km_per_s": 4.3, "lifetime_ps": 48, "percent_of_heat": 1.9}, {"branch": 1, "at": "q = (1/9, 0, 1/11)", "equivalent_wavevectors": 8, "frequency_cm-1": 37, "speed_km_per_s": 3.5, "lifetime_ps": 36, "percent_of_heat": 1.6}], "heat_capacity_weighted_anharmonic_linewidth_percent_of_frequency": 2.3, "that_linewidth_without_four_phonon_scattering_percent": 1.0, "cubic_forces_at_classical_thermal_displacements_percent_of_harmonic": 14, "four_phonon_percent_of_heat_carrying_phonons_scattering": 13, "tunnelling_percent_of_conductivity": 1}, "measured": ["Measured: thermal conductivity 14 W/(m K)."], "structure": {"cell": {"a": 4.925, "c": 4.256}, "sites": [["Co", "8h", 0.1688, 0.6688, 0], ["B", "4a", 0, 0, 0.25]], "relaxed_in": "r²SCAN", "starting_structure": "a measured one from the Crystallography Open Database"}, "ground_state": {"method": "r²SCAN", "program": "dft", "energy_above_hull_meV_per_atom": 9, "magnetic_order": "ferromagnetic"}, "notes_on_the_results": {"notes": ["The conductivity would be 28% higher without four-phonon scattering, and 2% lower in the relaxation-time approximation. The rise without four-phonon scattering is more than those collisions' share suggests, partly since it rests on modes with little other scattering, which are sampled coarsely.", "Our own correction for the longest sound waves, which phono3py's mesh samples poorly, gives 12% of the conductivity.", "A separate calculation of its harmonic spectrum, by frozen waves, found no imaginary mode at its own wavevectors."]}, "run_times": {"this_property": ["Drawing of randomly displaced supercells: 1 s on 4 vCPUs (Intel Xeon).", "r²SCAN single point, 112 runs (spin-polarised): from 25 s (18 atoms, 96 k-points) to 9.9 min (30 atoms, 175 k-points) on 16 vCPUs, summing to 2.7 h.", "phono3py and FourPhonon, phonon Boltzmann transport with three-phonon scattering and randomly sampled four-phonon processes, after a fit of force constants to given forces (6 atoms, 1,782 three-phonon q-points): 4.2 min on 16 vCPUs (AMD EPYC).", "Together these used 44 vCPU-hours."]}}